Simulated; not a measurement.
{"formula": "Sr2NdTaO6", "space_group": "P2_1/c", "property": "point defect", "of": {"defect": "Ta vacancy"}, "method": {"name": "HSE06 supercell at one k-point, with the atoms held where r²SCAN left them after a search in PBEsol, and corrected for its size", "program": "VASP 6.6.1, with our DFT code for the band gap and the permittivities, and pydefect 0.10.1 for the correction"}, "notes": ["Charges from +3 to −5 were calculated, in a supercell of 80 atoms whose images lie 11.7 Å apart. There, at one mean-value k-point, away from Γ, VASP relaxed 80 defect structures with PBEsol, and then, with r²SCAN, the best at each charge that the defect held. A relaxation stops, often at its first step in the second functional, once it is predicted to gain under 4 meV more in the first or 8 meV in the second, and that gain is counted. One that runs out of steps may have up to 50 meV left. The size correction (after Kumagai and Oba) uses a static permittivity of 27 to 36 by axis.", "Each charge's spin was chosen at a k-point that splits degenerate levels, and in PBEsol unless another came close there, so a higher one may be the true one. Only the nearest neighbours are listed, so longer bonds may be left out.", "In such a compound of Ta, HSE06's gap may be too wide as well as too narrow, and the levels' depths err with it.", "The remaining notes are on the crystal's structure and ground state.", "Nd is calculated as trivalent, with its 4f electrons held in the core, so their moment and levels are left out. Its PAW file is pslibrary's, regenerated with an added f projector that was set by agreement with VASP.", "The gap in r²SCAN is usually too narrow, but the 4f levels that are left out, above all Pr's and Tb's, can really lie inside a wide gap, and make the real one narrower still.", "The ground state's values with spin–orbit coupling are our DFT code's without it, plus the changes that VASP finds in r²SCAN, since our DFT code can't add it with our PAW files that hold 4f electrons in the core."], "caution": "Some of these results are doubtful; see the notes after them.", "values": {"host_band_gap_eV": 5.27, "stable_charges": null, "transition_levels": [{"charges": "+3/+2", "above_valence_band_eV": null, "below_conduction_band_eV": null}, {"charges": "+2/-1", "above_valence_band_eV": null, "below_conduction_band_eV": null}, {"charges": "-1/-3", "above_valence_band_eV": null, "below_conduction_band_eV": null}, {"charges": "-3/-5", "above_valence_band_eV": 2.4, "below_conduction_band_eV": 2.88}]}, "structure": {"cell": {"a": 5.871, "b": 6.015, "c": 10.203, "beta": 124.82}, "sites": [["Sr", "4e", 0.2604, 0.0443, 0.7487], ["Nd", "2a", 0, 0, 0], ["Ta", "2d", 0.5, 0, 0.5], ["O", "4e", 0.1772, 0.0352, 0.2722], ["O", "4e", 0.2735, 0.6863, 0.0469], ["O", "4e", 0.3732, 0.2729, 0.555]], "relaxed_in": "r²SCAN", "starting_structure": "a measured one from the Crystallography Open Database"}, "ground_state": {"method": "r²SCAN", "program": "our DFT code", "energy_above_hull_meV_per_atom": 0, "magnetic_order_without_4f_moments": "none"}, "notes_on_the_results": {"notes": ["VASP then ran HSE06 on nine of the defect's structures and on the perfect cell, with the atoms held. Those are the states that were stable in r²SCAN or might become so, and the hybrid hasn't tested any other charge. The valence-band top is the perfect cell's highest level, moved by r²SCAN's step from its k-point to the true top, and the gap of 5.3 eV is HSE06's by our DFT code. These values leave out spin–orbit coupling, which narrows the ground state's gap by 0.06 eV. The 4f electrons of Nd are held in the core, so any band edge, level or trapping that they would bring is left out.", "The study in r²SCAN has these doubts. The closed shell at a charge of +1 came out unstable beside a stable open one, from whose structure it wasn't started. So a lower form or spin of it may have been missed, and its energy and levels aren't settled. The hybrid ran only on its structures, so a level beside a charge of +1 isn't settled here either.", "As the Fermi level rises through the gap, the defect's charge seems to go from +3 to +2, then −1, then −3, then −5. (+3/+2) isn't settled, and came out 1.56 eV above the valence-band top and 3.71 eV below the conduction-band bottom. (+2/−1) isn't settled, and came out 1.62 eV above the valence-band top and 3.65 eV below the conduction-band bottom. It takes more than one electron at once (negative U), and there the charge +1 lies 0.75 eV higher and 0 lies 0.33 eV higher. (−1/−3) isn't settled: at a charge of −2, its hole might trap itself in so polar a crystal, and no distortion that would trap it was calculated. Whatever that state's energy, the charges −1 and −3 cross 2.14 eV above the valence-band top and 3.13 eV below the conduction-band bottom. The charge of −1 may not be stable at all, since the state at a charge of −2 may lie lower. (−3/−5) lies 2.40 eV above the valence-band top and 2.88 eV below the conduction-band bottom. It takes more than one electron at once (negative U), and there the charge −4 lies 0.50 eV higher.", "Counting from the valence-band top, the study from r²SCAN's energies, in the same gap, has (+3/+2) at 1.32 eV; (+2/0) at 1.61 eV; (0/−1) at 1.68 eV; (−1/−3) unsettled at 2.04 eV; (−3/−5) at 2.36 eV. Not all of that study's levels are settled.", "At a charge of −5, one Sr atom nearby moves 1.0 Å towards the site, and then has 5 O at 2.41 to 2.64 Å, while 3 other Sr atoms move 0.6 to 0.8 Å towards the site. At a charge of −3, one Sr atom nearby moves 1.2 Å towards the site, and then has 5 O at 2.40 to 2.82 Å, while 2 other Sr atoms move 0.6 to 0.8 Å towards the site, and two O have formed a bond of 1.49 Å. At a charge of −1, one O atom nearby moves 1.1 Å, and then has 1 O at 1.49 Å, while 5 other O atoms move 0.6 to 1.0 Å, and 4 atoms have between them formed 2 O–O bonds of 1.49 Å. At a charge of +2, with one unpaired electron and 78% of the atoms' spin on two O, one O atom nearby moves 1.7 Å, and then has 2 O at 1.45 Å, while one other O atom moves 1.1 Å, and 5 atoms have between them formed 3 O–O bonds of 1.40 to 1.46 Å. At a charge of +3, with two unpaired electrons and 90% of the atoms' spin on three O, one O atom nearby moves 1.7 Å, and then has 2 O at 1.44 Å, while one other O atom moves 1.2 Å, and 5 atoms have between them formed 3 O–O bonds of 1.35 to 1.44 Å.", "At a charge of +2, HSE06 leaves a force of 2.7 eV/Å, net of any in the perfect cell, on an atom, so that state might gain up to some tenths of an eV by relaxing.", "At a charge of −1 and −3 at least one starting structure didn't settle, or rearranged the whole cell, and is left out. At a charge of −3 or above, the vacancy's holes can bond the anions around it in many ways. So further starting structures brought those anions together, or moved one towards the empty site. The most promising new structures, if any, were also relaxed in r²SCAN, and count where it finds them clearly lower. A still lower one isn't ruled out. At a charge of −5 the correction for the cell's size is 2.6 eV. It takes the charge as a point, and hasn't been tested here at so high a charge, so what rests on that state is less sure than usual."], "on_the_method": {"known_error": "This sort of defect wasn't checked systematically, but donors' levels deeper than 0.1 eV were 0.3 eV from measured ones on average, and anion vacancies' 0.5 eV."}}, "run_times": {"this_property": ["Our DFT code, r²SCAN single point (20 atoms, 36 k-points): 9 s on 4 vCPUs (Intel Xeon 6975P-C).", "Our DFT code, HSE06 single point with band energies (20 atoms, 24 k-points, bands at 4 k-points): 97 s on 16 vCPUs (AMD EPYC).", "Our DFT code, r²SCAN single point with band energies (20 atoms, 64 k-points, bands at 4 k-points): 29 s on 4 vCPUs (AMD EPYC).", "Our DFT code, r²SCAN DFPT Γ-point phonons, permittivity and Born charges with their ground state (20 atoms, 36 k-points, 144-point k-mesh for the field's response in a reduced basis): 9.6 min on 16 vCPUs (AMD EPYC).", "pydefect, finite-size charge corrections, 106 runs: 1 to 4 s each on 4 vCPUs, summing to 3.8 min.", "Its runs, timed or not, include those on the perfect crystal, and the semilocal search for the defect's structures."]}}